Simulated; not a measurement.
{"formula": "YCu2Al5", "space_group": "Immm", "property": "orbital make-up of the electronic states", "method": {"name": "r²SCAN, with Löwdin's projections of the states", "program": "our DFT code", "known_error": "In our tests on 61 crystals, our DFT code and VASP agreed within 0.05 eV on a centre and 1 point on a share nine times in ten, but another choice of orbitals often changes a share by 10 to 60% of itself, and typically moves a centre by 0.1 eV, or by 0.3 for an early metal's d and 0.7 for a metal's p."}, "notes": ["Our DFT code projects the states on free atoms' orbitals, made orthogonal by Löwdin's method, and our own script averages over energy, so counts and shares are approximate.", "A shell's centre is the mean energy of the middle 80% of its filled states, over all its element's atoms, and its marks are the means around their 10% and 90% points. Its count includes its share of the bonds, so a formally empty shell has one too.", "Energies are from the Fermi level, and states are counted down to −12 eV, or −17 for Y 4d and Al 3p. A shell may have gaps between its marks, so its centre is a mean and needn't be a level. Weight in a distant band can pull a mark far out, and the centre too.", "Densities of states are of both spins, and are converged to about 5%, except beside narrow peaks and in dips. Those at the Fermi level are averaged over about 0.1 eV, so beside a steep edge they take in its tail.", "The rest of the states lies in shells that aren't named, such as most elements' outer s, or in no orbital, as between the atoms. Most metals' empty p shells aren't projected on, so their neighbours' counts and shares take in part of that weight.", "The d shell of Y is wide enough to take in part of the neighbours' states, so its weight in the filled states and at the Fermi level can be too high."], "structure": {"cell": {"a": 3.927, "b": 7.174, "c": 9.477}, "sites": [["Y", "2a", 0, 0, 0], ["Cu", "4j", 0.5, 0, 0.2464], ["Al", "2d", 0.5, 0, 0.5], ["Al", "8l", 0, 0.1878, 0.348]], "relaxed_in": "r²SCAN", "starting_structure": "a calculated one from the Alexandria database"}, "values": {"filled_shells": {"Y 4d": {"electrons_per_atom": 2.1, "centre_eV": -2.56, "lower_mark_eV": -6.2, "upper_mark_eV": -0.4}, "Cu 3d": {"electrons_per_atom": 9.7, "centre_eV": -4.45, "lower_mark_eV": -5.2, "upper_mark_eV": -3.4}, "Al 3p": {"electrons_per_atom": 2.3, "centre_eV": -4.03, "lower_mark_eV": -8.3, "upper_mark_eV": -1.1}}, "states_at_the_fermi_level_per_eV_per_atom": 0.27, "mean_states_per_eV_per_atom_in_ranges_from_the_fermi_level": {"−1.5 to 0 eV": 0.27, "−0.3 to 0 eV": 0.27, "0 to 0.3 eV": 0.23, "0 to 1.5 eV": 0.41}, "shares_at_the_fermi_level_percent": {"Al 3p": 44, "Y 4d": 24, "Cu 3d": 6, "the rest": 26}, "states_at_the_fermi_level_per_eV_per_atom_of_its_element": {"Y 4d": 0.52, "Cu 3d": 0.061, "Al 3p": 0.19}}, "ground_state": {"method": "r²SCAN", "program": "our DFT code", "energy_above_hull_meV_per_atom": 12, "magnetic_order": "none"}, "notes_on_the_results": {"notes": ["Within 1.5 eV of the Fermi level the density of states, per eV and atom and averaged over about 0.1 eV, is highest (0.59) at +1.00 eV. Within 1.5 eV of the Fermi level it is lowest (0.20) at +0.30 eV."]}, "run_times": {"this_property": ["Our DFT code, r²SCAN single point with density of states (8 atoms, 10×10×10 k-mesh, 19×19×19 k-mesh for the density of states): 35 s on 16 vCPUs (AMD EPYC)."]}}